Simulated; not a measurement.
{"formula": "Ni3Se2", "space_group": "R32", "property": "vacancy", "of": {"defect": "Se vacancy", "ends_as": "Ni on Se's site beside a vacancy of Ni", "charge": 0}, "method": {"name": "r²SCAN supercell, relaxed in a fixed cell", "program": "dft", "known_error": "In 25 pure metals the vacancy's energy was 0.3 eV from the measured one on average and up to 1.1 eV off; no alloy or metallic compound was checked, and of magnetic compounds only two oxides, whose O vacancies were 0.3 and 0.9 eV too high."}, "notes": ["It is in a supercell of 50 atoms that repeats every 9.4 Å.", "In the compound the chemical potential of Se is at most its element's, and wherever it is lower, the vacancy costs less by as much."], "caution": "Some of these results are doubtful; see the notes after them.", "structure": {"cell": {"a": 5.978, "c": 7.202}, "sites": [["Ni", "9d", 0.2473, 0, 0], ["Se", "6c", 0, 0, 0.2575]], "relaxed_in": "r²SCAN", "starting_structure": "a measured one from the Crystallography Open Database"}, "values": {"formation_energy_with_its_atom_put_in_its_element_eV": 3.57, "the_same_with_no_atom_moved_eV": 3.87, "element_as": "trigonal Se (space group P3_121)", "change_of_net_moment_muB": null}, "ground_state": {"method": "r²SCAN", "program": "dft", "energy_above_hull_meV_per_atom": 0, "magnetic_order": "none"}, "notes_on_the_results": {"notes": ["Relaxing moves the nearest atoms: 6 Ni by between 2.11 Å inwards and 0.01 Å outwards. One Ni atom moves into the empty site and leaves its own, so the defect is an antisite beside a vacancy of Ni. The distances that shorten by 0.4 Å or more, to under 3.6 Å, are 3 Ni–Ni from 3.96 to 2.43 Å, 1 Ni–Ni from 4.20 to 2.45 Å and 1 Ni–Se from 3.73 to 3.28 Å.", "A learned potential (PET-OMat) gave DFT its first guess. It also pushed the atoms around this vacancy to look for other minima, and the lowest that it reached in that way led DFT to the form that counts. Such a search can miss a still lower one. Also relaxed: the same site from its first guess, 0.12 eV higher (its largest move is Ni's 0.10 Å).", "It came out with a moment of 2.3 μB, which isn't settled, since r²SCAN gives false moments to some non-magnetic metals."]}, "run_times": {"this_property": ["The learned potential PET-OMat, relaxations of a supercell with a vacancy (49 atoms, 1 defect position): 29 s on 16 vCPUs (AMD EPYC).", "r²SCAN relaxation in a fixed cell, 4 runs (3×3×3 k-mesh): from 86 s (49 atoms, 4 steps) to 6.3 min (49 atoms, spin-polarised, 5 steps) on 16 vCPUs (Intel Xeon), summing to 11 min.", "r²SCAN single point, 10 runs: from 42 s (5 atoms, 2,100 k-points) to 10 min (49 atoms, 210 k-points, spin-polarised) on 16 vCPUs, summing to 57 min.", "r²SCAN single point (5 atoms, 270 k-points): 21 s on 4 vCPUs (Intel Xeon).", "Together these used 18 vCPU-hours.", "Its runs, timed or not, include those on the perfect crystal, but not any shared ones behind its element's energy."]}}